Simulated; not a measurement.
{"formula": "Ti2FeIrSb2", "space_group": "R3m", "property": "plasma frequency and Fermi velocity", "method": {"name": "r²SCAN", "program": "The DFT code and BoltzTraP2 26.3.1", "known_error": "In our tests on 28 metals, its plasma frequencies missed the measured ones by 13% in the median and were mostly too high, most of all in the magnets Fe and FeSn, at 1.7 and 2.6 times the measured."}, "notes": ["BoltzTraP2 interpolated the bands from 213 irreducible k-points. The sums over the Fermi surface are at 300 K, without spin–orbit coupling. The plasma frequency is Drude's, unscreened. All electrons are taken to have one mean free path λ, which isn't calculated. Correlations that make electrons heavier are left out.", "These are the figures of the magnetic order that is given, and can change much with that order.", "The remaining notes are on the crystal's structure and ground state.", "r²SCAN puts the magnetic metals Cr, Fe and Co too low in energy beside many of their compounds, so one that has been made can seem unstable, most of all where that element is among its competing phases.", "r²SCAN can give a metal moments that are too large, or that the real one lacks, and can choose the wrong order."], "caution": "The crystal's structure or ground state is in some doubt; see the notes after the results.", "structure": {"cell": {"a": 4.27, "c": 21.162}, "sites": [["Ti", "3a", 0, 0, 0], ["Ti", "3a", 0, 0, 0.4961], ["Fe", "3a", 0, 0, 0.1236], ["Ir", "3a", 0, 0, 0.6242], ["Sb", "3a", 0, 0, 0.2438], ["Sb", "3a", 0, 0, 0.7505]], "relaxed_in": "r²SCAN", "starting_structure": "a calculated one, made by putting other elements into a structure from the Materials Project or the Crystallography Open Database and relaxing it with the learned potential PET-OMat"}, "values": {"plasma_frequency_eV": 1.58, "rms_fermi_velocity_1e5_m_per_s": 2.18, "resistivity_times_mean_free_path_1e-16_ohm_m2": 45.1, "lowest_plasma_frequency_eV": 1.58, "highest_plasma_frequency_eV": 1.59, "resistivity_times_mean_free_path_along_best_axis_1e-16_ohm_m2": 45.0, "resistivity_times_mean_free_path_along_worst_axis_1e-16_ohm_m2": 45.2, "spin_polarisation_of_current_percent": -88}, "ground_state": {"method": "r²SCAN", "program": "dft", "energy_above_hull_meV_per_atom": 34, "magnetic_order": "ferrimagnetic", "kind_of_order_is_decided_in_this_method": false}, "notes_on_the_results": {"notes": ["The plasma frequency is 1.59 eV in the ab plane and 1.58 along c, with a root mean square of 1.58.", "The resistivity times λ is 45.2 × 10⁻¹⁶ Ω m² in the ab plane and 45.0 along c, with a harmonic mean of 45.1.", "The mean plasma frequency is 0.38 eV for the majority spin and 1.54 eV for the minority spin, which add in squares. In these sums the two spins have 0.03 and 0.34 states per eV and atom, with root-mean-square velocities of 1.74 and 2.22 × 10⁵ m/s. With one relaxation time, the current's spin polarisation is 88%, in favour of the minority spin.", "The remaining notes are on the crystal's structure and ground state.", "The magnetic order is undecided, since the lowest states are too close to rank with confidence."]}, "run_times": {"this_property": ["r²SCAN single point with band energies, 3 runs (6 atoms, 864 k-points, spin-polarised): from 18 s (bands at 98 k-points) to 35 s (bands at 213 k-points) on 16 vCPUs (AMD EPYC), summing to 82 s.", "BoltzTraP2, band interpolation and Boltzmann transport, 2 runs (6 atoms, 8 bands): 3 s (213 irreducible k-points) and 4 s (98 irreducible k-points) on 4 vCPUs (AMD EPYC).", "Together these used 22 vCPU-minutes."]}}